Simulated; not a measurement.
{"formula": "C16H24N2NiO10S2", "space_group": "P-1", "property": "magnetic ground state among collinear orders", "method": {"name": "r²SCAN+rVV10", "program": "dft", "known_error": "On insulators without a U in our tests, it told rightly whether a magnet has a net moment or is an antiferromagnet in 124 of 135, missed measured ordered moments by 0.4 μB on average, and gave an order to 9 of 22 that really have none. Its competing phases and elements may have used any of our builds. Put on one zero, their energies agreed within 0.13 meV per atom in nine of ten, but about one magnetic run in fifty ended in another state."}, "notes": ["The moments are spins alone, and a site's is that within a sphere whose radius is about 0.4 of its atom's shortest bond.", "A label such as O5 counts that element's sites, in the structure's order.", "Without a U, the gap in r²SCAN+rVV10 of a compound with moments on an open d shell can be several times too narrow."], "caution": "Some of these results are doubtful; see the notes after them.", "structure": {"cell": {"a": 4.741, "b": 8.497, "c": 13.005, "alpha": 86.84, "beta": 78.58, "gamma": 86.1}, "sites": [["N", "2i", 0.2704, 0.7272, 0.7078], ["H", "2i", 0.0749, 0.5708, 0.3296], ["H", "2i", 0.1121, 0.1405, 0.1607], ["H", "2i", 0.1566, 0.7695, 0.0962], ["H", "2i", 0.2075, 0.4148, 0.4834], ["H", "2i", 0.2066, 0.6703, 0.8666], ["H", "2i", 0.2173, 0.1666, 0.5826], ["H", "2i", 0.3026, 0.839, 0.2885], ["H", "2i", 0.3909, 0.0404, 0.1121], ["H", "2i", 0.3699, 0.5264, 0.1518], ["H", "2i", 0.3878, 0.3339, 0.6134], ["H", "2i", 0.4374, 0.7978, 0.0057], ["H", "2i", 0.4546, 1.0071, 0.3201], ["Ni", "1a", 0, 0, 0], ["C", "2i", 0.2576, 0.4856, 0.3201], ["C", "2i", 0.2653, 0.1361, 0.7906], ["C", "2i", 0.3329, 0.4, 0.4053], ["C", "2i", 0.3424, 0.6439, 0.7917], ["C", "2i", 0.4159, 0.2082, 0.5991], ["C", "2i", 0.4227, 0.4627, 0.2205], ["C", "2i", 0.4287, 0.7072, 0.6086], ["C", "2i", 0.4998, 0.1187, 0.6937], ["O", "2i", 0.0499, 0.8296, 0.7184], ["O", "2i", 0.049, 0.2273, 0.7878], ["O", "2i", 0.2304, 0.1086, 0.0917], ["O", "2i", 0.2305, 0.7862, 0.0191], ["O", "2i", 0.3077, 0.0549, 0.8726], ["S", "2i", 0.2972, 0.8262, 0.5136]], "relaxed_in": "r²SCAN+rVV10", "starting_structure": "a measured one from the Crystallography Open Database"}, "values": {"magnetic_order": "ferromagnetic", "kind_of_order_is_decided_in_this_method": false, "net_moment_μB_per_formula_unit": 2.0, "magnetisation_T": 0.046, "site_moments_μB": {"Ni": 1.68, "O5": 0.03}}, "ground_state": {"method": "r²SCAN+rVV10", "program": "dft", "energy_above_hull_meV_per_atom": 222}, "notes_on_the_results": {"notes": ["The lowest orders that were compared lie within 1 meV per magnetic atom of each other, so in this method the crystal would order only below about 10 K, if at all, unless other pairs of spins couple more strongly.", "The magnetic order is undecided, since the lowest states are too close to rank with confidence. One of them has opposed spins and no net moment, and the values are for another.", "This is the lowest state found from nine collinear starts. With the full k-points, and relaxed only where that promised a gain, the best other state, in which the share of Ni–Ni pairs that are opposed is all at 4.74 Å, all at 8.50 Å and all at 12.93 Å, lies within 0.1 meV per Ni of it.", "Removing the spin costs 2.0 eV with no atom moved, so that wasn't relaxed."]}}